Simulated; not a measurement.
{"material": "amorphous SiO₂/largely crystalline HfO₂ with an oxide layer of 75% Ge and 25% Nb", "family": "dipole layers between amorphous silica and largely crystalline hafnia", "design": {"dopant": "Nb", "codopant": "Ge", "share": 75}, "added_cations_1e14_per_cm2": {"Ge": 5.44, "Nb": 1.81}, "method": "Learned potentials made this structure. NEP89 quenched the two films, and PET-MAD relaxed them, and then, with every mass set to 25 u, melted the middle of the stack at 5000 K, held it at 3200 K for 4.5 ps, cooled it to 1400 K in 9 ps and then to 100 K, and relaxed it. r²SCAN at 500 eV (PAW, Γ point, dipole correction) then relaxed it for up to 12 steps, towards 0.12 eV/Å. Atoms tagged 0 stayed where the potentials put them, and those tagged 2 moved as one body. The undoped stacks' and crystalline oxides' values were calculated beforehand in the DFT code, with the same PAW files. A threshold shift is the vacuum step of a blank, which is the same stack with a layer of HfO₂, less this stack's.", "check_against_measurements": "This method missed its check: for six elements, differences between mean shifts were 0.32 V off, where 0.25 was allowed and predicting no change gives 0.44. That supports a large change's direction, and not its size. The other quantities are unchecked. No measured shift was compared for Ge. No measured shift was compared for Nb.", "limits": "There is no silicon channel, gate metal or fixed charge, and the layer was put at the interface by hand. The potentials have no explicit long-range electrostatics. PET-MAD's energies favour large dipoles more than r²SCAN's do, so it probably exaggerates differences between layers. The slab's free faces can set its gap. The melt's height is fixed by an assumed volume for each oxide, which the added thickness mostly repeats.", "note": "This is one small glass. Its step scatters from glass to glass by 0.6 to 1.2 V, depending on the layer, so only the mean of many is a prediction. A state's shares are as the DFT code divides it among the atoms, and another division would give other shares.", "zero_of_the_shifts": "The blank only adds HfO₂ to HfO₂, which should shift nothing, yet its vacuum step lies 0.26 ± 0.05 V from that of the stack with no layer, for an unknown cause. So the zero of these shifts is unsure by about that much, and those from the blank were mostly more negative than the measured ones. This layer's mean shift is negative from the blank and positive from the stack with no layer, so the calculation doesn't show which way it moves a threshold.", "threshold_shift_of_all_cells_V": {"mean": -0.084, "standard_error": 0.078, "cells": 128, "mean_from_the_stack_with_no_layer": 0.18}, "r2SCAN": {"vacuum_step_hafnia_less_silica_eV": -0.12, "slab_gap_eV": 0.661, "highest_filled_state_shares": {"O": 0.93, "Si": 0.0, "Hf": 0.07, "Nb": 0.0, "Ge": 0.0}, "lowest_empty_state_shares": {"O": 0.51, "Si": 0.05, "Hf": 0.0, "Nb": 0.0, "Ge": 0.44}, "threshold_shift_V": -1.465, "largest_force_left_eV_per_angstrom": 3.629, "dopants": {"Ge": {"effective_coordination_number": 3.99, "oxygen_bond_angstrom": 1.777, "share_of_its_oxygens_on_Si": 0.24, "share_of_its_oxygens_on_Hf": 0.71}, "Nb": {"effective_coordination_number": 5.06, "oxygen_bond_angstrom": 1.963, "share_of_its_oxygens_on_Si": 0.0, "share_of_its_oxygens_on_Hf": 1.0}}, "Si_O_Si_bridges": 42, "oxygens_on_one_Si": 12, "O_O_bonds": 0}, "structure_from_the_learned_potentials": {"cell_angstrom": [10.5, 10.5, 29.0], "elements": "O O Si O O O O Si O O O Si O O O Si O Si Si O O O O O O O Si O Si Si O O O Si O O Si O Si O Si O O O O Si O O Si O Si O O O O Si O O Si O O Si Si O O Si Si O Si Si O O O Hf O Hf O Hf Hf Hf Hf Hf O O O O O Hf O O O O O O O Hf O Hf O Hf O Hf O O Hf O Hf O Hf O O O Hf O O O O Hf O O O O O Hf O Hf Hf O O O Hf O Hf O O O O Hf O Hf O O O O Nb O O O O Ge Ge O O O O O O O Nb Ge O O O Ge O Ge Ge O O", "tags": "0111011001111001111101001101100101010000011001100000110001111011000011011112221212222212111212112221222111221211112221221212112112111111222221211111111111111111111111111", "positions_angstrom": [[8.967, 6.445, 8.105], [9.618, 8.836, 9.07], [5.086, 1.19, 10.426], [4.994, 6.809, 9.62], [9.405, 0.626, 7.991], [7.605, 5.334, 11.904], [9.356, 4.729, 10.204], [9.169, 3.607, 6.236], [5.308, 5.463, 5.277], [2.829, 3.767, 12.659], [6.648, 1.553, 10.386], [7.435, 6.945, 11.726], [3.216, 9.021, 13.105], [7.286, 8.563, 7.869], [1.901, 3.538, 7.518], [8.905, 4.39, 11.719], [8.782, 0.34, 10.691], [2.027, 4.319, 8.93], [9.651, 10.421, 9.412], [2.828, 9.484, 9.602], [4.008, 9.13, 7.358], [3.618, 4.708, 9.026], [6.119, 5.39, 7.71], [0.86, 5.498, 8.778], [3.77, 1.054, 13.767], [9.633, 1.868, 16.297], [3.455, 10.267, 8.353], [10.069, 4.824, 12.764], [1.695, 9.957, 10.656], [6.698, 5.622, 6.158], [3.082, 10.198, 5.196], [5.397, 3.469, 13.5], [2.336, 0.606, 7.529], [7.814, 1.367, 11.504], [7.866, 4.524, 5.811], [1.651, 3.38, 10.162], [9.377, 0.523, 6.364], [7.292, 7.122, 5.802], [1.704, 3.716, 5.915], [3.676, 7.601, 5.062], [1.979, 0.696, 5.934], [1.198, 8.656, 11.46], [2.301, 0.532, 11.716], [3.804, 6.419, 7.242], [4.608, 0.813, 8.876], [4.386, 3.637, 12.231], [4.796, 10.466, 11.476], [8.884, 2.026, 5.912], [8.414, 7.812, 8.779], [9.402, 3.874, 7.821], [4.685, 5.792, 8.433], [0.396, 0.261, 5.787], [3.202, 6.961, 11.557], [4.871, 4.966, 11.469], [2.661, 4.949, 5.352], [9.754, 5.168, 8.726], [0.123, 4.007, 5.554], [8.518, 2.804, 11.82], [9.07, 3.377, 16.486], [5.869, 7.31, 11.981], [7.811, 7.415, 10.219], [7.172, 8.71, 6.235], [2.238, 7.878, 12.474], [4.382, 2.479, 11.081], [8.358, 9.813, 5.866], [4.127, 9.036, 5.741], [3.829, 6.07, 5.659], [2.122, 2.226, 5.358], [4.694, 6.528, 11.202], [3.6, 0.01, 12.601], [5.762, 9.239, 5.569], [0.638, 0.311, 9.835], [1.996, 1.489, 16.249], [7.905, 7.679, 14.787], [0.624, 6.665, 19.114], [3.892, 9.473, 22.403], [0.39, 5.592, 23.883], [2.139, 1.636, 23.506], [5.952, 4.271, 15.207], [7.387, 4.229, 22.413], [5.703, 0.273, 19.537], [2.14, 6.888, 23.511], [9.13, 5.639, 21.932], [7.392, 8.036, 23.938], [9.128, 0.388, 21.92], [0.39, 8.034, 23.934], [0.297, 9.812, 20.399], [0.389, 4.226, 22.408], [7.264, 0.862, 18.355], [8.909, 6.591, 18.036], [1.839, 4.498, 15.057], [5.643, 8.358, 22.122], [3.911, 4.41, 20.314], [2.139, 5.638, 21.928], [9.214, 3.909, 18.071], [3.946, 1.21, 15.746], [7.387, 2.784, 23.936], [7.389, 9.475, 22.403], [9.136, 3.112, 22.12], [5.587, 5.671, 19.821], [9.139, 8.358, 22.119], [0.388, 9.474, 22.405], [7.384, 0.342, 23.878], [1.576, 6.638, 16.437], [9.028, 0.284, 19.658], [0.506, 4.376, 20.302], [9.135, 1.638, 23.506], [5.638, 3.112, 22.122], [1.943, 0.2, 19.698], [5.641, 5.64, 21.93], [4.191, 3.332, 16.426], [7.328, 9.794, 20.335], [0.287, 5.693, 14.467], [9.728, 7.207, 15.527], [3.891, 0.339, 23.876], [2.141, 3.109, 22.117], [0.39, 2.782, 23.929], [9.392, 5.294, 19.53], [5.637, 0.389, 21.918], [3.89, 8.033, 23.934], [7.412, 3.29, 16.507], [2.14, 8.359, 22.119], [6.726, 7.247, 19.512], [5.641, 6.888, 23.516], [8.367, 9.704, 14.947], [2.125, 5.544, 19.8], [5.638, 1.634, 23.506], [9.018, 9.072, 18.308], [3.836, 9.773, 20.187], [0.382, 0.341, 23.876], [7.301, 2.879, 18.672], [6.871, 7.924, 16.729], [0.199, 7.891, 17.275], [8.687, 2.179, 19.888], [0.383, 9.625, 16.364], [2.708, 4.599, 18.084], [7.386, 5.592, 23.894], [9.138, 6.889, 23.515], [3.886, 2.781, 23.936], [3.89, 4.225, 22.41], [2.137, 0.386, 21.923], [5.266, 9.223, 18.201], [3.89, 5.591, 23.885], [3.781, 6.932, 19.697], [4.041, 2.962, 18.518], [7.255, 0.706, 12.858], [8.31, 7.661, 12.855], [4.437, 5.621, 15.184], [3.893, 9.765, 16.034], [0.487, 0.821, 16.725], [3.735, 8.354, 18.612], [0.346, 0.848, 18.505], [5.98, 8.862, 14.647], [4.453, 1.228, 17.866], [9.647, 4.41, 15.474], [6.01, 1.139, 15.386], [2.66, 2.11, 19.469], [2.115, 9.016, 18.418], [2.958, 5.306, 16.223], [7.724, 7.892, 18.261], [7.092, 5.798, 14.877], [5.635, 4.409, 18.296], [5.573, 2.324, 19.703], [5.176, 8.62, 16.291], [7.464, 4.596, 20.171], [6.946, 0.032, 14.468], [1.418, 2.916, 11.909], [1.44, 7.017, 13.525], [4.142, 7.323, 17.102]]}, "structure_after_r2SCAN": {"cell_angstrom": [10.5, 10.5, 29.0], "elements": "O O Si O O O O Si O O O Si O O O Si O Si Si O O O O O O O Si O Si Si O O O Si O O Si O Si O Si O O O O Si O O Si O Si O O O O Si O O Si O O Si Si O O Si Si O Si Si O O O Hf O Hf O Hf Hf Hf Hf Hf O O O O O Hf O O O O O O O Hf O Hf O Hf O Hf O O Hf O Hf O Hf O O O Hf O O O O Hf O O O O O Hf O Hf Hf O O O Hf O Hf O O O O Hf O Hf O O O O Nb O O O O Ge Ge O O O O O O O Nb Ge O O O Ge O Ge Ge O O", "tags": "0111011001111001111101001101100101010000011001100000110001111011000011011112221212222212111212112221222111221211112221221212112112111111222221211111111111111111111111111", "positions_angstrom": [[8.967, 6.445, 8.105], [9.668, 8.808, 9.011], [5.051, 1.281, 10.394], [5.06, 6.841, 9.595], [9.405, 0.626, 7.991], [8.092, 5.341, 12.238], [9.364, 4.688, 10.169], [9.169, 3.607, 6.236], [5.308, 5.463, 5.277], [2.934, 3.854, 12.725], [6.628, 1.553, 10.324], [7.7, 6.928, 11.827], [3.095, 9.362, 13.238], [7.286, 8.563, 7.869], [1.901, 3.538, 7.518], [9.102, 4.169, 11.653], [8.643, 0.133, 10.625], [2.017, 4.324, 8.906], [9.626, 10.382, 9.383], [2.757, 9.658, 9.66], [4.008, 9.13, 7.358], [3.577, 4.756, 9.071], [6.119, 5.39, 7.71], [0.86, 5.498, 8.778], [3.876, 1.373, 13.765], [9.908, 2.181, 16.243], [3.455, 10.267, 8.353], [10.621, 4.041, 12.428], [1.652, 10.201, 10.704], [6.698, 5.622, 6.158], [3.082, 10.198, 5.196], [5.559, 3.668, 13.482], [2.336, 0.606, 7.529], [7.78, 1.26, 11.408], [7.866, 4.524, 5.811], [1.609, 3.299, 10.112], [9.377, 0.523, 6.364], [7.292, 7.122, 5.802], [1.704, 3.716, 5.915], [3.676, 7.601, 5.062], [1.979, 0.696, 5.934], [1.225, 8.902, 11.555], [2.203, 0.9, 11.756], [3.804, 6.419, 7.242], [4.608, 0.813, 8.876], [4.522, 3.75, 12.25], [4.658, 10.63, 11.488], [8.884, 2.026, 5.912], [8.414, 7.812, 8.779], [9.402, 3.874, 7.821], [4.685, 5.792, 8.433], [0.396, 0.261, 5.787], [3.45, 7.377, 11.602], [4.799, 5.118, 11.496], [2.661, 4.949, 5.352], [9.754, 5.168, 8.726], [0.123, 4.007, 5.554], [8.573, 2.654, 11.688], [9.344, 3.689, 16.43], [6.107, 7.235, 12.002], [7.973, 7.307, 10.263], [7.172, 8.71, 6.235], [2.328, 8.121, 12.495], [4.452, 2.641, 11.049], [8.358, 9.813, 5.866], [4.127, 9.036, 5.741], [3.829, 6.07, 5.659], [2.122, 2.226, 5.358], [4.839, 6.677, 11.208], [3.549, 0.306, 12.672], [5.762, 9.239, 5.569], [0.519, 0.469, 9.92], [2.226, 1.774, 16.252], [8.114, 7.894, 14.827], [0.887, 6.922, 19.156], [4.122, 9.702, 22.404], [0.621, 5.821, 23.884], [2.369, 1.866, 23.507], [6.211, 4.5, 15.196], [7.618, 4.458, 22.414], [5.922, 0.514, 19.537], [2.37, 7.118, 23.512], [9.36, 5.869, 21.932], [7.622, 8.266, 23.939], [9.358, 0.618, 21.921], [0.62, 8.264, 23.935], [0.53, 10.06, 20.388], [0.62, 4.455, 22.409], [7.451, 1.111, 18.284], [9.141, 6.862, 18.106], [2.213, 4.796, 15.068], [5.873, 8.588, 22.123], [4.159, 4.619, 20.298], [2.369, 5.868, 21.929], [9.472, 4.201, 18.013], [4.157, 1.472, 15.777], [7.618, 3.013, 23.937], [7.62, 9.704, 22.404], [9.366, 3.342, 22.12], [5.843, 5.882, 19.828], [9.369, 8.588, 22.12], [0.619, 9.703, 22.406], [7.614, 0.571, 23.878], [1.726, 6.856, 16.449], [9.283, 0.555, 19.679], [0.729, 4.594, 20.296], [9.366, 1.868, 23.506], [5.868, 3.342, 22.123], [2.172, 0.467, 19.726], [5.871, 5.87, 21.93], [4.455, 3.615, 16.422], [7.561, 10.056, 20.31], [0.658, 6.116, 14.846], [9.912, 7.553, 15.627], [4.121, 0.568, 23.877], [2.372, 3.339, 22.118], [0.62, 3.012, 23.93], [9.617, 5.52, 19.558], [5.867, 0.619, 21.919], [4.12, 8.263, 23.934], [7.692, 3.563, 16.423], [2.37, 8.589, 22.12], [6.908, 7.499, 19.504], [5.872, 7.117, 23.517], [8.54, 9.961, 14.881], [2.338, 5.76, 19.822], [5.868, 1.864, 23.507], [9.242, 9.347, 18.31], [4.046, 9.984, 20.169], [0.612, 0.571, 23.877], [7.542, 3.107, 18.604], [7.095, 8.163, 16.753], [0.44, 8.227, 17.404], [8.911, 2.446, 19.848], [0.607, 9.914, 16.394], [2.943, 4.818, 18.092], [7.617, 5.822, 23.894], [9.369, 7.119, 23.516], [4.117, 3.011, 23.936], [4.12, 4.455, 22.411], [2.367, 0.616, 21.924], [5.455, 9.456, 18.184], [4.12, 5.821, 23.886], [4.004, 7.136, 19.703], [4.271, 3.222, 18.554], [7.174, 0.704, 12.772], [8.504, 7.845, 12.876], [4.761, 5.906, 15.248], [4.12, 10.03, 15.983], [0.718, 1.109, 16.73], [3.939, 8.6, 18.71], [0.585, 1.114, 18.508], [6.157, 9.061, 14.693], [4.66, 1.484, 17.862], [9.961, 4.688, 15.365], [6.203, 1.389, 15.339], [2.891, 2.365, 19.487], [2.328, 9.273, 18.417], [3.306, 5.558, 16.292], [7.951, 8.153, 18.301], [7.341, 6.027, 14.877], [5.884, 4.662, 18.263], [5.83, 2.561, 19.691], [5.365, 8.863, 16.358], [7.692, 4.819, 20.154], [7.069, 0.22, 14.46], [1.641, 3.179, 11.921], [1.537, 7.084, 13.396], [4.288, 7.582, 17.113]]}, "run_times": ["melt and quench of 2 cells with the learned potential PET-MAD, 64 runs (169 atoms): 3,325 to 6,371 s each on 4 vCPUs (AMD EPYC, Intel Xeon).", "r²SCAN relaxation, 128 runs (169 atoms): 109 to 1,990 s each on 16 vCPUs (AMD EPYC, Intel Xeon).", "HSE06 single point, 4 runs (169 atoms): 419 to 728 s each on 16 vCPUs (AMD EPYC, Intel Xeon)."]}